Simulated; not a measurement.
{"step": "Al(iPr-amd)(C2H5)* → Al(iPr-amd)* + C2H5*", "abbreviations": {"iPr-amd": "N,N'-diisopropylacetamidinate, C8H17N2"}, "face": "NiAl(100)", "about": "Part of a network of reactions for the thermal atomic layer deposition of NiAl on itself. The slab was cut from the crystal at rev-vdW-DF2's lattice (a = 2.881 Å), and is 8.6 Å thick, with its lowest 57% of atoms held and Al outermost. In rev-vdW-DF2 its surface energy is 26% above that of the lowest face that was tried, (110), at chemical potentials midway between those of the film's equilibria with its two neighbouring solids. In rev-vdW-DF2's tests of this slab with Cl, CO and an adatom, a finer k-mesh than the energies' moved an energy of adsorption by up to 0.02 eV (1.4%), a wider cell (where the site was the same) by 0.007 eV (0.4%), and more held layers by 0.03 eV (1.9%), where the percentages are of those energies' mean size.", "method": "Plane-wave PAW DFT in our DFT code. rev-vdW-DF2 made the structures and vibrations, from starts that learned potentials proposed, and r²SCAN+rVV10, optB88-vdW and RPBE are single points on those structures. optB88-vdW is close kin to rev-vdW-DF2, so their agreement shows little, and RPBE has no dispersion, so it binds large fragments too weakly. A star marks what is adsorbed. Each fragment is alone in its cell on a clean face, where a film that grows is crowded and rough. Energies are electronic, with no zero-point energy unless they say so. The slab is Al72Ni54, with its lowest 72 atoms held, in a cell of 1.49 nm² by 27.5 Å, with a dipole correction. Its k-mesh is 2×2 shifted for structures and 3×3 shifted for energies, which are extrapolated from a Gaussian smearing of 0.2 eV. Each energy had a search for lower electronic states. rev-vdW-DF2's also tested for a magnet, and the other methods have spin only where it found one. Wavenumbers are with the slab held still, so by the reduced mass the stretch of a bond to one of its atoms is too low, by up to about half where that atom is much the lighter. Reactants and products are each at their lowest found, and apart, from runs that aren't among those timed here. Atoms count as bonded within 1.22 times the sum of their covalent radii plus 0.1 Å, and hollows of different stacking aren't told apart.", "search": "The learned potential PET-MAD began 18 scans and 40 guesses with the bonds half made, and refined the lowest, which it also tried at 24 other places. Another learned potential climbed from 32 copies of the lowest tops. A second search began from a low pose of Al(iPr-amd)(C2H5)* that DFT had relaxed, and DFT also tried pulling that apart. DFT tried 5 of the lowest paths, and a lower one may exist. Moves between sites and conformers are taken to be faster than the step. One calculator jumped between all these structures, which is the likely cause of any warning on its trajectory's energy.", "known_errors": ["Against 15 barriers of small molecules on Ru, Rh, Ir and NiAl, derived from measurements (three are those of functionals that match molecular beams, one of them RPBE), the mean absolute error was 0.41 eV (46% of the mean size) in rev-vdW-DF2, 0.50 (55%) in r²SCAN+rVV10, 0.35 (39%) in optB88-vdW and 0.16 (18%) in RPBE. On average rev-vdW-DF2 put the 7 from the gas 0.56 eV (77%) too low, the 5 splittings on the surface 0.29 eV (31%) too low and the 3 recombinations 0.28 eV (22%) too high. In rev-vdW-DF2, 29 differences between them of over 0.2 eV (0.87 on average) were 58% off, and 86% had the right sign. So rev-vdW-DF2 missed our pass mark (0.2 eV and 25%, with differences under 50% off and 85% right in sign). RPBE met it. Trends between faces are barely tested. No measured case had a halogen, a precursor or a large ligand, or was on Mo or a silicide.", "In all 26 whole reactions that were checked against tabulated enthalpies (of metal halides, carbonyls and RuO₄), all four methods put the way from the gaseous precursor to the film too far uphill, by a mean 1.6 to 1.9 eV a molecule (47% to 57% of the mean size). Their spread doesn't show this error, and how it's shared among the steps is unknown.", "A random 162 steps were searched again on PET-MAD alone, about three times as hard and from another seed. In rev-vdW-DF2 its top was over 0.1 eV lower (about 14% of a typical barrier) in 24, and that much higher in 11. Only 10 of the lower ones were converged saddles that lead to the products, and those were at most 0.5 eV lower.", "As a test of the program alone, VASP made r²SCAN+rVV10 single points on the same structures for 1099 steps of smaller fragments without spin. Its barriers differed from our DFT code's by a mean 0.004 eV (0.6% of their mean size), and by at most 0.03."], "outcome": "On the lowest proposed path DFT found no saddle, and its start relaxed straight to the products. The top is no stationary point: DFT relaxed it with its reacting coordinates held where PET-MAD's path was highest, and with springs on any other bond within the adsorbate that was about to part.", "top_above_the_reactants_eV": {"r²SCAN+rVV10": 1.26, "optB88-vdW": 1.13, "RPBE": 0.2}, "reaction_energy_eV": {"rev-vdW-DF2": -0.09, "r²SCAN+rVV10": -0.06, "optB88-vdW": -0.01, "RPBE": -0.01, "range": "0.08 eV, of values near zero (0.08 eV without RPBE)", "signs": "too near zero to tell"}, "rates": {"about": "By transition-state theory, at kT/h over the highest in free energy of the top and the two sides, with no tunnelling, diffusion or count of equivalent paths. Where two fragments meet, a constant is per site, and is to be multiplied by both coverages. The adsorbate's atoms vibrate harmonically on a rigid slab, with imaginary modes and those under 50 cm⁻¹ raised to that, which understates the entropy of what is loosely bound.", "°C": [200, 300, 400], "forward": {"rev-vdW-DF2_zero_point_change_to_the_top_eV": -0.02, "rev-vdW-DF2_prefactor_over_the_top_at_300_°C_per_s": "5.9e+14", "log10_rate_constant_per_s": {"rev-vdW-DF2": [3.4, 5.5, 6.9], "r²SCAN+rVV10": [1.4, 3.8, 5.5], "optB88-vdW": [2.9, 5.0, 6.5], "RPBE": [12.7, 13.1, 13.1], "range": [11.3, 9.3, 7.6], "range_without_RPBE": [2.0, 1.7, 1.4]}}, "backward": {"rev-vdW-DF2_zero_point_change_to_the_top_eV": 0.03, "rev-vdW-DF2_prefactor_over_the_top_at_300_°C_per_s": "2.5e+14", "log10_rate_constant_per_s": {"rev-vdW-DF2": [1.7, 4.0, 5.5], "r²SCAN+rVV10": [0.0, 2.6, 4.4], "optB88-vdW": [1.9, 4.2, 5.7], "RPBE": [11.8, 12.2, 12.3], "range": [11.8, 9.6, 7.9], "range_without_RPBE": [1.9, 1.6, 1.3]}}}, "in_rev-vdW-DF2": {"apart": {"Al(iPr-amd)(C2H5)*": "Al to 3 Al; C to 1 Al; N to 1 Al (×2)", "Al(iPr-amd)*": "Al to 4 Al; C to 1 Al; N to 1 Al; N to 2 Al", "C2H5*": "C to 1 Al"}, "along_the_path": {"top": {"eV_against_the_top_on_the_structures_mesh": 0.0, "parting_Al1–C2_Å": 3.09, "bonded": "Al to 2 Al; C to 1 Al"}, "after": {"eV_against_the_top_on_the_structures_mesh": -0.72, "parting_Al1–C2_Å": 4.52, "bonded": "Al to 4 Al; C to 1 Al"}}, "at_the_top": {"bonds_to_the_slab_Å": {"Al1–Al(s)": [2.58, 2.72], "C2–Al(s)": [2.05]}, "own_bonds_Å": {"C2–C5": 1.53, "Al1–C13": 2.39, "C9–C13": 1.5, "Al1–N14": 1.95, "C13–N14": 1.34, "N14–C15": 1.45, "C15–C17": 1.53, "C15–C21": 1.53, "Al1–N25": 2.0, "C13–N25": 1.34, "N25–C26": 1.46, "C26–C28": 1.53, "C26–C32": 1.53}, "bader_charge_e": -0.76, "bader_charges_e": {"Al1": 0.97, "C2": -0.64, "C5": 0.01, "C9": 0.02, "C13": 0.98, "N14": -1.37, "C15": 0.4, "C17": 0.02, "C21": 0.01, "N25": -1.34, "C26": 0.39, "C28": 0.02, "C32": 0.01}, "work_function_eV": {"clean": 4.24, "with_it": 3.21}, "largest_move_of_a_slab_atom_Å": 0.26, "wavenumbers_cm-1": "19 24 42 54 62 68 75 78 84 96 107 111 117 158 166 194 201 222 224 230 239 254 260 276 289 375 404 412 419 430 440 479 547 563 568 607 805 811 863 868 892 894 908 920 922 923 985 1006 1007 1056 1107 1115 1125 1146 1150 1158 1187 1224 1288 1295 1322 1333 1339 1340 1341 1350 1358 1360 1384 1404 1413 1419 1420 1422 1424 1429 1432 1433 1435 1442 1446 1462 1494 2808 2834 2903 2905 2912 2912 2915 2920 2928 2937 2960 2961 2978 2979 2986 2995 3002 3007 3010 3013 3015 3064", "structure_Å": "Al1 0.00 0.00 2.18; C2 -3.07 -0.32 2.24; H3 -3.86 -1.11 2.28; H4 -2.28 -0.72 2.90; C5 -3.61 0.97 2.84; H6 -2.90 1.81 2.74; H7 -3.86 0.87 3.92; H8 -4.56 1.29 2.35; C9 0.62 -0.36 5.99; H10 -0.21 -0.78 6.58; H11 1.46 -1.06 6.07; H12 0.92 0.59 6.44; C13 0.23 -0.20 4.55; N14 0.27 0.95 3.86; C15 0.68 2.26 4.34; H16 0.72 2.24 5.45; C17 -0.34 3.31 3.93; H18 -1.34 3.08 4.33; H19 -0.04 4.31 4.29; H20 -0.43 3.36 2.83; C21 2.08 2.59 3.82; H22 2.07 2.62 2.71; H23 2.81 1.82 4.12; H24 2.43 3.57 4.18; N25 -0.16 -1.21 3.77; C26 -0.14 -2.60 4.21; H27 -0.18 -2.62 5.31; C28 -1.38 -3.34 3.71; H29 -1.43 -3.33 2.60; H30 -2.31 -2.88 4.08; H31 -1.36 -4.39 4.02; C32 1.14 -3.30 3.76; H33 2.04 -2.78 4.13; H34 1.21 -3.30 2.65; H35 1.17 -4.34 4.10; Al(s) -0.57 1.69 0.12; Al(s) 1.50 -0.36 0.11; Al(s) -2.56 -0.29 0.25"}}, "notes": ["Whatever has over nine atoms other than H is in a wider cell than the rest. Each energy is taken against its own cell's clean slab.", "Another path has a saddle in rev-vdW-DF2, at +0.41 eV from this top."], "run_times": ["a search for a fragment's poses with the learned potential PET-MAD (161 atoms): 1,395 s on 16 vCPUs (AMD EPYC).", "a search for a step's saddles with the learned potential PET-MAD, 2 runs (161 atoms): 3,331 to 5,687 s each on 16 vCPUs (AMD EPYC, Intel Xeon).", "rev-vdW-DF2 search for a saddle and its ends in our DFT code, with the learned potential PET-MAD choosing the steps, 5 runs (161 atoms): 1,101 to 7,705 s each on 16 vCPUs (AMD EPYC, Intel Xeon).", "rev-vdW-DF2 relaxation of a slab in our DFT code (126 atoms): 69 s on 16 vCPUs (Intel Xeon).", "rev-vdW-DF2 single point on a slab in our DFT code, with a search for lower electronic states, 3 runs (126 to 161 atoms): 41 to 940 s each on 16 vCPUs (AMD EPYC, Intel Xeon).", "r²SCAN+rVV10 single point on a slab in our DFT code, with a search for lower electronic states, 2 runs (126 to 161 atoms): 311 to 448 s each on 16 vCPUs (Intel Xeon).", "optB88-vdW single point on a slab in our DFT code, with a search for lower electronic states, 2 runs (126 to 161 atoms): 93 to 259 s each on 16 vCPUs (AMD EPYC, Intel Xeon).", "RPBE single point on a slab in our DFT code, with a search for lower electronic states, 2 runs (126 to 161 atoms): 95 to 196 s each on 16 vCPUs (Intel Xeon).", "searches for saddles and their ends with a learned potential, and not DFT (161 atoms): 28 s on one shared H100.", "rev-vdW-DF2 relaxation of a held top in our DFT code, with the learned potential PET-MAD choosing the steps (161 atoms): 271 s on 16 vCPUs (Intel Xeon).", "rev-vdW-DF2 force constants of an adsorbate by finite differences in our DFT code, 6 runs (161 atoms): 1,463 to 2,163 s each on 16 vCPUs (Intel Xeon)."]}